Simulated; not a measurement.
{"formula": "TiO2", "space_group": "Pnma", "property": "relaxed structure and formation energy", "method": {"name": "r²SCAN", "program": "dft", "known_error": "On oxides and halides in our tests, it missed measured formation enthalpies by 0.07 eV per atom and volumes by 1% on average. Its competing phases and elements may have used any of our builds. Put on one zero, their energies agreed within 0.13 meV per atom in nine of ten, but about one magnetic run in fifty ended in another state."}, "notes": ["The hull is built from a list of measured and predicted phases of these elements, in the same method. Most of those were relaxed by a learned potential and then loosely by DFT, which in a few left the potential's cell as it was.", "In our tests the cohesive energies of 22 transition metals missed by 0.4 eV per atom on average, and a compound carries its elements' errors in proportion.", "A label such as Ti1 counts that element's sites, in the structure's order.", "A crystal with this formula and space group has been made, but this one began from another, predicted structure, and needn't have the same arrangement of atoms.", "The formation energy is relative to ω-Ti (lower in r²SCAN than its usual form) and O₂ molecules.", "In a wide-gap oxide of Ti, V, Nb, Ta, Mo or W, the gap in r²SCAN is typically 0 to 15% below the measured edge of absorption, by our tests."], "caution": "Some of these results are doubtful; see the notes after them.", "structure": {"cell": {"a": 9.693, "b": 3, "c": 9.441}, "sites": [["Ti", "4c", -0.0227, 0.25, 0.1516], ["Ti", "4c", 0.2966, 0.25, 0.8976], ["O", "4c", 0.1036, 0.25, 0.9753], ["O", "4c", 0.1414, 0.25, 0.4873], ["O", "4c", 0.3063, 0.25, 0.2774], ["O", "4c", 0.4365, 0.25, 0.7428]], "relaxed_in": "r²SCAN", "before_relaxation": {"source": "a calculated one from the Materials Project", "space_group": "Pnma", "cell": {"a": 9.596, "b": 3.017, "c": 11.048}, "sites": [["Ti", "4c", 0.0175, 0.25, 0.1317], ["Ti", "4c", 0.2639, 0.25, 0.8446], ["O", "4c", 0.0953, 0.25, 0.9556], ["O", "4c", 0.1509, 0.25, 0.4058], ["O", "4c", 0.3668, 0.25, 0.2688], ["O", "4c", 0.375, 0.25, 0.6889]]}}, "values": {"formation_energy_eV_per_atom": -3.239, "energy_above_hull_meV_per_atom": 88, "cohesive_energy_eV_per_atom": 6.69, "band_gap_eV": 3.21, "gap_is_direct": false, "least_direct_gap_eV": 3.23, "density_g_per_cm3": 3.86, "volume_Å3_per_atom": 11.44, "magnetic_order": "none", "dimensions_of_bonding": 3, "is_polar": false, "nearest_neighbours_Å": {"Ti–O": 1.79}, "neighbours": {"Ti1": "6 O (1 at 1.79, 2 at 1.92 and 3 at 2.07 Å) [TiO₆ octahedron, uneven bonds, angles 76 to 104°]", "Ti2": "6 O at 1.82 to 2.13 Å [TiO₆ octahedron, uneven bonds, angles 76 to 111°]", "O1": "4 Ti (1 at 2.01 and 3 at 2.07 Å)", "O2": "2 Ti at 1.82 Å (111° apart)", "O3": "3 Ti (1 at 1.79 and 2 at 2.13 Å)", "O4": "3 Ti (2 at 1.92 and 1 at 1.99 Å)"}, "shortest_distances_of_other_pairs_Å": {"Ti–Ti": 3.0}, "lowest_mixture_of_other_formulas": [{"formula": "Ti9O17", "space_group": "P-1", "share_of_atoms": 0.963, "formation_energy_eV_per_atom": -3.296, "structure_is_from": "the Materials Project"}, {"formula": "O2", "space_group": "C2/m", "share_of_atoms": 0.037, "formation_energy_eV_per_atom": -0.028, "structure_is_from": "the Materials Project"}], "energy_above_that_mixture_meV_per_atom": -63}, "measured": ["Measured on TiO2 (anatase, I41/amd): band gap 3.14 eV (powder, single-beam photoacoustic spectroscopy).", "Measured on TiO2 (anatase, I41/amd): band gap 3.2 eV (bulk value).", "Measured on TiO2 (phase not stated): band gap 3.03 eV (0 K).", "Measured on TiO2 (phase not stated): cohesive energy 458 kcal/mol, or 6.62 eV per atom (experimental atomization energy).", "Measured on TiO2 (rutile, P42/mnm): cohesive energy 6.6 eV per atom.", "Measured on TiO2 (phase not stated): cohesive energy 1916 kJ/mol (atomization enthalpy from thermochemical formation enthalpies).", "Measured on TiO2 (rutile, P42/mnm): density 4.26 g/cm³ (white pigment).", "Measured on TiO2 (rutile, P42/mnm): density 4.23 g/cm³ (natural mineral).", "Measured on TiO2 (phase not stated): density 4.26 g/cm³ (theoretical density).", "Measured on TiO2 (rutile, P42/mnm): formation enthalpy -939.73 kJ/mol, or -3.2465 eV/atom (298.15 K).", "Measured on TiO2 (phase not stated): formation enthalpy -944.7 kJ/mol (298 K).", "Measured on TiO2 (tetragonal (β)): formation enthalpy -938 kJ/mol (298 K).", "Measured on TiO2 (anatase, I41/amd): smallest direct gap 3.5 eV.", "Measured on TiO2 (anatase, I41/amd): smallest direct gap 3.98 eV (experiment quoted from earlier work).", "Measured on TiO2 (P42/mnm): volume 10.41 Å³/atom (diffraction).", "Measured on TiO2 (P42/mnm): volume 10.40 Å³/atom (diffraction)."], "notes_on_the_results": {"notes": ["DFT reaches this structure both by itself and after a learned potential has taken the relaxation's first steps. No distortion of lower symmetry was looked for, except any that an order of spins or orbitals brings, so the crystal may be unstable against one.", "The crystal's relaxation moved far from the starting structure.", "Through its 6 O, Ti1 shares edges with 6 Ti, and corners with 3 Ti (Ti–O–Ti 129 to 148°). Through its 6 O, Ti2 shares edges with 4 Ti, and corners with 3 Ti (Ti–O–Ti 129 to 148°).", "The crystal lies 88 meV per atom above another structure of this formula, a measured one (COD 7206075) in space group I4_1/amd. That structure has a formation energy of −3.326 eV per atom and 11.4 Å³ per atom, and is listed with 6 atoms in its primitive cell. On its own mesh of k-points, that structure's gap is 2.5 eV in r²SCAN.", "No moments survive from a start with parallel spins.", "The band gap is indirect, from a point near k = (0.33, 0.1, 0) to Γ. The least direct gap lies at a point near k = (0.44, 0, 0). Here k is in the reciprocal axes of the conventional cell."]}, "run_times": {"relaxation_and_ground_state": ["The learned potential PET-MAD, first guess at the structure, which DFT may not use (24 atoms): 17 s on 4 vCPUs (Intel Xeon).", "r²SCAN single point, 3 runs (24 atoms): from 34 s (28 k-points, spin-polarised) to 38 s (144 k-points) on 4 vCPUs (Intel Xeon), summing to 1.8 min.", "r²SCAN relaxation (24 atoms, 32 k-points, 6 steps): 8 s on 16 vCPUs (Intel Xeon).", "r²SCAN relaxation, 2 runs (24 atoms, 24 k-points): 21 s (2 steps) and 45 s (8 steps) on 4 vCPUs (Intel Xeon).", "r²SCAN single point with band energies (24 atoms, 32 k-points, bands at 75 k-points): 16 s on 16 vCPUs (Intel Xeon).", "r²SCAN single point with band energies, 2 runs (24 atoms, 32 k-points): 27 s (bands at 14 k-points) and 37 s (bands at 26 k-points) on 4 vCPUs (Intel Xeon).", "Together these used 23 vCPU-minutes."]}}